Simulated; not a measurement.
{"series": "A molecule breaks one of a surface atom's bonds (the etchant: H₂O; the surface: Si₀.₅Ge₀.₅(100)-(2×1), with one H on each dimer atom; the site: 2; the bond: to *Si (a back bond); the atom's end groups: (OH)₂; the atom's bonds to the solid: 2; the earlier steps: 1 × H₂O)", "what_changes": "the proton's relay", "about": "These values are gathered from the members' own records, and the series may have further members that aren't given here. A pair of members is compared in the methods that have both. The methods disagree on it if two put it in opposite orders, each by more than any stated margin, and it's otherwise too close to tell if one is within that margin. Signs are counted likewise. A percentage is null where the mean size is within the margin. Agreement between methods doesn't show that they're right.", "quantities": [{"quantity": "the adsorption energy, in eV", "methods_and_checks": ["Plane-wave PAW DFT on slabs in VASP 6.6.1, with no zero-point terms. A learned potential proposed the structures, r²SCAN+rVV10 converged them, and any other method is a single point on those. Where 17 saddles from the same search were set against experiments, mostly for small molecules on silicon and metals, r²SCAN+rVV10's energy from the gas was off by 0.38 eV on average (70% of their mean size), and too low in 16. Against seven measured activation energies of eliminations from silanes, halodisilanes and germanes in the gas, r²SCAN+rVV10 with zero-point terms was off by 0.18 eV on average (8%), and missed our mark on the changes between like reactions (0.28 eV off, or about 100% of their mean size). On those molecules ωB97M-V (7%) and CCSD(T) (5%) met our marks. The highest step of one atom's removal didn't predict the measured activation energies of eight whole etches of Si and SiO₂, and missed our mark. Three of those, all by halogens or their atoms, had a stage for which no path to a stable product was found, and the other five were off by 0.8 eV on average (about 80%). These checks, and any counts of repeated searches, are from calculations in our DFT code, another code. The quickest 26 of 28 steps that were searched afresh in both codes had the same sort of outcome, though in one a search found only a part of the path. Their r²SCAN+rVV10 barriers and other energies differed by a mean 0.018 eV (under 2%), and by at most 0.05 eV but for two reaction energies (0.13 and 0.28 eV), whose searches probably found different products. The other 2 weren't compared. RPBE has no dispersion term, so can put a state that dispersion binds, as it does a large adsorbed molecule, far too high. The methods' agreement is therefore also counted without it. A value “on a cluster” is a hybrid's on the slab, corrected to the named method on a cluster that is cut from it, and so isn't independent of that hybrid's."], "members": [{"member": "H₂O", "note": "Its own record lists a doubt. On its path the second molecule reacts by itself, and relays no proton, and the first only takes its place afterwards.", "r²SCAN+rVV10": -1.06, "HSE06-D3(BJ)": -1.0, "rev-vdW-DF2": -1.0, "RPBE": -0.43, "ωB97M-V on a cluster": -0.96}, {"member": "none", "note": "Its own record lists a doubt.", "r²SCAN+rVV10": -0.5, "CCSD(T) on a cluster": -0.43, "HSE06-D3(BJ)": -0.46, "rev-vdW-DF2": -0.47, "RPBE": -0.2, "ωB97M-V on a cluster": -0.44}], "agreement": {"margin": 0.03, "all methods but RPBE and ωB97M-V on a cluster and CCSD(T) on a cluster": {"on_each_member's_sign": {"agree": 2, "disagree": 0}, "on_each_pair's_order": {"agree": 1, "disagree": 0}}, "all methods": {"on_each_member's_sign": {"agree": 2, "disagree": 0}, "on_each_pair's_order": {"agree": 1, "disagree": 0}}, "HSE06-D3(BJ) against r²SCAN+rVV10": {"on_each_member's_sign": {"agree": 2, "disagree": 0}, "on_each_pair's_order": {"agree": 1, "disagree": 0}, "mean_difference": 0.05, "mean_absolute_difference_as_percent_of_the_mean_size": 6.4, "mean_absolute_difference_in_changes_between_members_as_percent_of_their_mean_size": 3.6}, "rev-vdW-DF2 against r²SCAN+rVV10": {"on_each_member's_sign": {"agree": 2, "disagree": 0}, "on_each_pair's_order": {"agree": 1, "disagree": 0}, "mean_difference": 0.045, "mean_absolute_difference_as_percent_of_the_mean_size": 5.8, "mean_absolute_difference_in_changes_between_members_as_percent_of_their_mean_size": 5.4}, "RPBE against r²SCAN+rVV10": {"on_each_member's_sign": {"agree": 2, "disagree": 0}, "on_each_pair's_order": {"agree": 1, "disagree": 0}, "mean_difference": 0.465, "mean_absolute_difference_as_percent_of_the_mean_size": 59.6, "mean_absolute_difference_in_changes_between_members_as_percent_of_their_mean_size": 58.9}, "ωB97M-V on a cluster against r²SCAN+rVV10": {"on_each_member's_sign": {"agree": 2, "disagree": 0}, "on_each_pair's_order": {"agree": 1, "disagree": 0}, "mean_difference": 0.08, "mean_absolute_difference_as_percent_of_the_mean_size": 10.3, "mean_absolute_difference_in_changes_between_members_as_percent_of_their_mean_size": 7.1}}}, {"quantity": "the reaction energy, in eV", "methods_and_checks": ["Plane-wave PAW DFT on slabs in VASP 6.6.1, with no zero-point terms. A learned potential proposed the structures, r²SCAN+rVV10 converged them, and any other method is a single point on those. Where 17 saddles from the same search were set against experiments, mostly for small molecules on silicon and metals, r²SCAN+rVV10's energy from the gas was off by 0.38 eV on average (70% of their mean size), and too low in 16. Against seven measured activation energies of eliminations from silanes, halodisilanes and germanes in the gas, r²SCAN+rVV10 with zero-point terms was off by 0.18 eV on average (8%), and missed our mark on the changes between like reactions (0.28 eV off, or about 100% of their mean size). On those molecules ωB97M-V (7%) and CCSD(T) (5%) met our marks. The highest step of one atom's removal didn't predict the measured activation energies of eight whole etches of Si and SiO₂, and missed our mark. Three of those, all by halogens or their atoms, had a stage for which no path to a stable product was found, and the other five were off by 0.8 eV on average (about 80%). These checks, and any counts of repeated searches, are from calculations in our DFT code, another code. The quickest 26 of 28 steps that were searched afresh in both codes had the same sort of outcome, though in one a search found only a part of the path. Their r²SCAN+rVV10 barriers and other energies differed by a mean 0.018 eV (under 2%), and by at most 0.05 eV but for two reaction energies (0.13 and 0.28 eV), whose searches probably found different products. The other 2 weren't compared. RPBE has no dispersion term, so can put a state that dispersion binds, as it does a large adsorbed molecule, far too high. The methods' agreement is therefore also counted without it. A value “on a cluster” is a hybrid's on the slab, corrected to the named method on a cluster that is cut from it, and so isn't independent of that hybrid's. A relay comes back unchanged, so it can't change this energy. Any differences here only show which forms of the surface and the product each case's search found."], "members": [{"member": "H₂O", "note": "Its own record lists a doubt. On its path the second molecule reacts by itself, and relays no proton, and the first only takes its place afterwards. It's to the lowest product found. The path's own is -0.88 eV in r²SCAN+rVV10.", "r²SCAN+rVV10": -0.96, "HSE06-D3(BJ)": -0.79, "rev-vdW-DF2": -0.82, "RPBE": -0.41}, {"member": "none", "note": "Its own record lists a doubt.", "r²SCAN+rVV10": -0.96, "CCSD(T) on a cluster": -0.94, "HSE06-D3(BJ)": -0.79, "rev-vdW-DF2": -0.82, "RPBE": -0.41, "ωB97M-V on a cluster": -1.02}], "agreement": {"margin": 0.03, "all methods but RPBE and CCSD(T) on a cluster and ωB97M-V on a cluster": {"on_each_member's_sign": {"agree": 2, "disagree": 0}, "on_each_pair's_order": {"agree": 0, "disagree": 0, "too_close_to_tell": 1}}, "all methods": {"on_each_member's_sign": {"agree": 2, "disagree": 0}, "on_each_pair's_order": {"agree": 0, "disagree": 0, "too_close_to_tell": 1}}, "HSE06-D3(BJ) against r²SCAN+rVV10": {"on_each_member's_sign": {"agree": 2, "disagree": 0}, "on_each_pair's_order": {"agree": 0, "disagree": 0, "too_close_to_tell": 1}, "mean_difference": 0.17, "mean_absolute_difference_as_percent_of_the_mean_size": 17.7, "mean_absolute_difference_in_changes_between_members_as_percent_of_their_mean_size": null}, "rev-vdW-DF2 against r²SCAN+rVV10": {"on_each_member's_sign": {"agree": 2, "disagree": 0}, "on_each_pair's_order": {"agree": 0, "disagree": 0, "too_close_to_tell": 1}, "mean_difference": 0.14, "mean_absolute_difference_as_percent_of_the_mean_size": 14.6, "mean_absolute_difference_in_changes_between_members_as_percent_of_their_mean_size": null}, "RPBE against r²SCAN+rVV10": {"on_each_member's_sign": {"agree": 2, "disagree": 0}, "on_each_pair's_order": {"agree": 0, "disagree": 0, "too_close_to_tell": 1}, "mean_difference": 0.55, "mean_absolute_difference_as_percent_of_the_mean_size": 57.3, "mean_absolute_difference_in_changes_between_members_as_percent_of_their_mean_size": null}}}]}